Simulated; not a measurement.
{"material": "amorphous Hf₄₀Zr₃₅Al₂₅ oxide", "nominal_atomic_percent": {"Al": 8.7, "Hf": 13.91, "O": 65.22, "Zr": 12.17}, "how_its_cells_were_made": "The learned potential PET-MAD-S 1.6 cooled 6 melts of about 100 atoms (starting temperature 3900 to 4500 K) at 86 to 99 K/ps, with its pressure corrected to DFT's, to 45% of their starting temperature, and then to 300 K in a few ps. VASP, in r²SCAN+rVV10 without spin, then relaxed each glass's atoms and volume at 0 K. Springs kept the hot anions from pairing. So fast a quench leaves more disorder than a real glass has, and the composition may really crystallise or unmix.", "cell": "Number 5 of 6. One cell's values scatter about the glass's.", "atoms_in_the_cell": {"Al": 10, "Hf": 14, "O": 67, "Zr": 12}, "structure": {"method": "A learned potential's quench, last relaxed in r²SCAN+rVV10 by our DFT code.", "cubic_cell_side_angstrom": 10.601, "positions_angstrom": {"Al": [[8.57, 10.54, 3.45], [7.86, 8.65, 1.43], [5.89, 0.74, 8.88], [6.73, 5.11, 9.36], [5.53, 9.61, 6.59], [2.69, 8.67, 2.84], [7.02, 8.26, 9.41], [5.23, 6.97, 1.98], [6.76, 6.17, 6.74], [6.58, 8.44, 4.35]], "Hf": [[10.03, 9.01, 8.98], [1.77, 9.02, 6.34], [8.9, 8.44, 6.23], [9.17, 1.83, 9.55], [0.81, 3.78, 0.44], [9.47, 2.64, 2.83], [0.44, 10.33, 1.05], [4.03, 6.42, 8.35], [9.15, 4.74, 5.28], [9.88, 1.09, 6.12], [9.76, 5.6, 8.56], [1.65, 1.28, 3.84], [5.33, 0.27, 3.0], [6.96, 2.7, 6.88]], "O": [[6.01, 0.68, 7.06], [10.12, 0.96, 3.9], [6.23, 6.82, 8.53], [4.07, 9.57, 2.16], [6.2, 7.94, 0.75], [7.27, 3.88, 0.05], [1.21, 7.73, 2.37], [5.46, 2.8, 5.52], [6.08, 5.4, 2.05], [10.4, 4.57, 6.92], [8.23, 6.06, 9.91], [0.58, 1.99, 7.47], [5.74, 2.58, 8.57], [7.32, 4.51, 7.79], [7.05, 9.47, 2.85], [3.65, 0.88, 3.96], [4.11, 0.74, 9.35], [2.83, 8.34, 4.55], [2.53, 2.83, 5.06], [0.45, 8.5, 0.1], [0.14, 8.22, 5.23], [3.5, 7.24, 1.81], [10.56, 7.36, 8.05], [8.61, 6.37, 6.69], [8.44, 10.27, 5.22], [5.59, 0.37, 0.94], [1.85, 5.13, 1.6], [4.95, 5.01, 9.59], [1.33, 2.74, 2.41], [2.03, 5.39, 5.42], [2.3, 10.42, 0.17], [2.01, 2.61, 9.94], [3.36, 7.67, 9.84], [0.75, 5.62, 9.98], [3.77, 10.04, 6.63], [4.55, 2.91, 0.56], [9.49, 9.5, 2.29], [1.67, 9.53, 8.28], [4.97, 5.84, 6.54], [10.55, 0.34, 9.61], [8.26, 7.76, 4.39], [8.37, 9.03, 10.41], [10.08, 1.69, 0.98], [8.52, 1.53, 7.67], [5.61, 2.36, 2.91], [7.33, 1.2, 9.98], [1.45, 0.36, 5.62], [10.16, 9.9, 7.06], [9.8, 4.25, 1.57], [3.91, 4.93, 3.78], [7.91, 1.34, 2.56], [7.95, 4.01, 3.14], [10.34, 5.68, 3.88], [8.64, 7.1, 1.89], [5.37, 7.3, 3.76], [3.11, 2.22, 7.52], [8.52, 2.75, 5.52], [0.1, 3.36, 4.54], [2.83, 4.75, 8.16], [7.05, 5.06, 5.24], [5.66, 10.0, 4.81], [6.46, 8.09, 6.19], [8.18, 8.68, 8.09], [9.9, 3.66, 9.51], [5.74, 9.49, 9.02], [1.61, 10.22, 2.7], [3.0, 7.44, 6.93]], "Zr": [[1.68, 3.71, 6.76], [4.21, 9.66, 0.05], [10.09, 7.6, 3.4], [3.73, 6.58, 5.12], [3.97, 3.22, 9.32], [1.84, 6.96, 0.52], [2.01, 0.8, 8.79], [8.08, 5.27, 1.4], [5.83, 4.16, 3.82], [1.74, 4.49, 3.59], [6.33, 2.3, 0.95], [4.02, 1.37, 5.9]]}}, "density": {"method": "The volume that VASP's r²SCAN+rVV10 gave after the learned potential's quench.", "known_error": "It was 4% from the measured density (root mean square) in 45 oxide glasses and dense films.", "g_per_cm3": 6.88}, "thermal_conductivity": {"method": "Calculated by the harmonic theory of Allen and Feldman, in r²SCAN+rVV10 without spin, by our plane-wave PAW DFT code. That relaxed the cell's atoms again at its volume, to 0.003 eV/Å, and found its force constants by perturbation theory, at 500 eV and Γ. They were interpolated to 4×4×4 wavevectors, with the long-ranged forces of the Born charges. A mode's diffusivity sums its couplings to the others by the heat flux, and we gave that sum's delta function a Gaussian's standard deviation of 1.2 meV, which is four spacings of the lower half of the modes. The modes have Bose–Einstein statistics, and the structure is frozen at every temperature. Anharmonicity, the long free paths of sound waves, any electrons' heat and a film's interfaces are left out.", "known_error": "It usually reads low, and it failed its check on films. For about 55 bulk oxide glasses at room temperature, it gave a median 0.8 of the measured value, and 0.65 to 1.1 for eight in ten. About a quarter of those were measured as diffusivities, which we multiplied by our own heat capacities. For 19 oxide and nitride films the median was 0.8 too, but that range was 0.5 to 1.6, and it predicted the changes between one laboratory's films no better than assuming none. In–Zn and In–Ga–Zn oxides read 0.45 to 0.75, and no oxide of Hf or Zr could be checked. Other temperatures are nearly unchecked, and the cold values can be much lower still, as Si₃N₄'s was at 100 K.", "at_300_k_w_per_m_k": 0.972, "along_x_y_and_z_at_300_k_w_per_m_k": [0.939, 0.927, 1.05], "by_temperature_w_per_m_k": {"100 K": 0.43, "150 K": 0.627, "200 K": 0.779, "250 K": 0.891, "300 K": 0.972, "400 K": 1.07, "500 K": 1.13, "600 K": 1.17}}, "dielectric_response": {"method": "Perturbation theory in r²SCAN+rVV10 by our DFT code, on a shifted 2×2×2 mesh, with the ions' part from the harmonic modes at Γ. One soft mode can dominate that part in a cell.", "known_error": "These weren't themselves checked against measurements. In 356 oxide cells both constants were a median 2% above those of a method in VASP, whose static constant erred by about 25% against measured oxides. That one was 1.6 to 1.8 times too high for five of nine films with much La or Zr, and only 0.4 to 0.6 of the four highest measured constants, those of Nb₂O₅, SrTa₂O₆, LaLuO₃ and a bismuth borate.", "electronic_dielectric_constant": 4.27, "static_dielectric_constant": 19.8, "mean_born_charges_e": {"Al": 3.09, "Hf": 5.0, "O": -2.41, "Zr": 5.04}}, "run_times": ["r²SCAN+rVV10 relaxation, perturbation theory with a field and Allen–Feldman sums in our DFT code (103 atoms): 912 s on 16 vCPUs (AMD EPYC)."]}